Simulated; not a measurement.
{"formula": "KCoMoCl6", "space_group": "C2", "property": "Bader charges", "method": {"name": "r²SCAN+U+rVV10 (U = 2.3 eV on Co and 2.7 eV on Mo), with Bader's analysis of the density", "program": "our DFT code", "known_error": "In our tests on over 100 crystals, our DFT code's and VASP's mean charges of an element differed by 0.01 e in the median, and by about 0.3 e at most, in perchlorates, where our DFT code's match a calculation with all the electrons."}, "notes": ["A Bader charge is not an oxidation state: in a salt it's usually smaller, and in an alloy it also counts how the atoms share the space.", "Our own script averages the atoms' charges, and gives any maximum of the density on a bond between two like atoms of a non-metal or metalloid to those atoms.", "The remaining notes are on the crystal's structure and ground state.", "The crystal's structure is within 0.1 Å of space group P312.", "r²SCAN+U+rVV10 can choose the wrong magnetic order, or give one to a crystal that really has none.", "With a U, an order of the d orbitals can distort a crystal far more than it really does."], "caution": "The crystal's structure or ground state is in some doubt; see the notes after the results.", "values": {"mean_charges_e": {"K": 0.88, "Co": 1.28, "Mo": 1.76, "Cl": -0.65}, "mean_basin_volumes_Å3": {"K": 21.6, "Co": 10.5, "Mo": 14.1, "Cl": 30.8}}, "structure": {"cell": {"a": 6.327, "b": 11.028, "c": 6.84, "beta": 90.1}, "sites": [["K", "2a", 0, 0, 0], ["Co", "2b", 0, 0.6669, 0.5], ["Mo", "2b", 0, 0.3338, 0.5], ["Cl", "4c", 0.1324, 0.5014, 0.706], ["Cl", "4c", 0.1787, 0.8182, 0.7035], ["Cl", "4c", 0.1827, 0.1813, 0.7047]], "relaxed_in": "r²SCAN+U+rVV10 (U = 2.3 eV on Co and 2.7 eV on Mo)", "starting_structure": "a calculated one from the Alexandria database"}, "ground_state": {"method": "r²SCAN+U+rVV10", "program": "our DFT code", "energy_above_hull_meV_per_atom": 13, "magnetic_order": "ferrimagnetic"}, "notes_on_the_results": {"notes": ["The basins leave out 3% of the cell, where the density is under 0.001 electrons per bohr³.", "The remaining notes are on the crystal's structure and ground state.", "The crystal's relaxation began in space group P312 with 9 atoms in the primitive cell, and didn't keep that symmetry.", "The gap in r²SCAN+U+rVV10 may be too narrow, but a U on Mo or W can also open a gap in a crystal that is really a metal."]}, "run_times": {"this_property": ["Our DFT code, r²SCAN+U+rVV10 single point with Bader charges (9 atoms, 192 k-points, spin-polarised): 96 s on 16 vCPUs (Intel Xeon)."]}}